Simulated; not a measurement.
{"formula": "LiMg(NH3)2(BH4)3", "space_group": "P6_3/m", "property": "point defect", "of": {"defect": "H vacancy", "site_is_one_of": [["H", "6h", 0.0313, 0.4496, 0.25], ["H", "6h", 0.1247, 0.7674, 0.25], ["H", "12i", 0.0221, 0.7881, 0.6216], ["H", "12i", 0.227, 0.6921, 0.5698]]}, "method": {"name": "r²SCAN supercell at one k-point, searched from several starting structures in PBEsol, corrected for its size, and set against HSE06's band edges", "program": "VASP 6.6.1, with our DFT code for the band edges and the permittivity, and pydefect 0.10.1 for the correction"}, "notes": ["The remaining notes are on the crystal's structure and ground state.", "The gap in r²SCAN is typically 20 to 30% too narrow, by our tests."], "caution": "Some of these results are doubtful; see the notes after them.", "structure": {"cell": {"a": 7.778, "c": 7.845}, "sites": [["Li", "2b", 0, 0, 0], ["Mg", "2c", "1/3", "2/3", 0.25], ["B", "6h", 0.0567, 0.3061, 0.25], ["N", "4f", "1/3", "2/3", 0.5205], ["H", "6h", 0.0313, 0.4496, 0.25], ["H", "6h", 0.1247, 0.7674, 0.25], ["H", "12i", 0.0221, 0.7881, 0.6216], ["H", "12i", 0.227, 0.6921, 0.5698]], "relaxed_in": "r²SCAN", "starting_structure": "a calculated one from the Open Quantum Materials Database"}, "values": {"stable_charges": null, "transition_levels": null, "formation_energy_with_fermi_level_at_valence_band_top_eV": null, "formation_energy_with_fermi_level_in_mid_gap_eV": null}, "ground_state": {"method": "r²SCAN", "program": "our DFT code", "energy_above_hull_meV_per_atom": 0, "magnetic_order": "none"}, "notes_on_the_results": {"notes": ["The perfect crystal gains by a distortion that a defect or a carrier set off in another calculation, so it is probably unstable at 0 K, and these numbers are for the undistorted form.", "Charges from +3 to −1 were calculated, in a supercell of 150 atoms whose images lie 11.0 Å apart. There, at one mean-value k-point, away from Γ, VASP relaxed ten defect structures with PBEsol, and then, with r²SCAN, the best at each charge that the defect held. A relaxation stops, often at its first step in the second functional, once it is predicted to gain under 4 meV more in the first or 8 meV in the second, and that gain is counted. One that runs out of steps may have up to 50 meV left. The size correction (after Kumagai and Oba) uses a static permittivity of 4.8 to 9.3 by axis. Of the six sites that H has, only three were calculated.", "The band edges are HSE06's, by our DFT code, 7.9 eV apart. Aligned by the mean electrostatic potential, HSE06's valence-band top lies 0.58 eV below r²SCAN's, and its conduction-band bottom 0.31 eV above r²SCAN's, whose gap is 7.00 eV with the supercell's settings. Unless it is said below, a deep level stays put while those edges move, so its depth changes by that edge's shift.", "The defect's levels aren't settled, since at a charge of +3 and +2 the whole cell rearranged.", "The study goes on without counting those runs of the defect, so none of the numbers below is settled. That leaves no calculated state at a charge of +3 and +2, though one there may be stable. It may lie far lower, so any formation energy below may be far too high, and any charge beyond those that were calculated is a guess. As the Fermi level rises through the gap, the defect's charge goes from +1 to 0, then −1. (+1/0) lies 3.49 eV above the valence-band top and 4.40 eV below the conduction-band bottom. (0/−1) lies 5.36 eV above the valence-band top and 2.53 eV below the conduction-band bottom.", "At a charge of +1, its nearest B (at first 1.22 Å away) moves about 0.3 Å outwards. At a charge of 0, with one unpaired electron and 75% of the atoms' spin on one B, its nearest B (at first 1.22 Å away) moves about 0.15 Å outwards. At a charge of −1, its nearest B (at first 1.22 Å away) moves about 0.45 Å outwards.", "Formation energy, not settled: 1.88 eV with the Fermi level in mid-gap (−1.62 eV at the valence-band top and −0.65 eV at the conduction-band bottom), with a chemical potential, counted from the element at 0 K, of −0.01 eV for H, in equilibrium with solid BN from the Materials Project, solid MgH₂ from the Materials Project and solid LiBH₄ from the Materials Project. By these energies the crystal can't form from H₂ and N₂ at 1000 K and 1 bar (−0.71 eV for H and −1.03 eV for N), so the growth that needs the least of those gases is taken, whether or not it is the best. Where the energy is below zero, the defect would form until it had moved the Fermi level.", "At a charge of +1 the defect can capture an electron from the conduction-band bottom, which frees 4.40 eV. Its luminescence isn't settled, since its levels aren't, so these numbers are only for information. The atoms then move, by 3.4 amu^½ Å in mass-weighted distance, and give 1.27 eV to phonons, so the emission peaks at 3.13 eV. Of that relaxation, 0.46 eV is the correction for the cell's size, mostly for the ions' polarisation beyond it. The motion and its forces are only those within the cell. By the forces that set off that motion, the phonons' mean energy is 75 meV, and so the Huang–Rhys factor is 17. That makes the band 0.73 eV wide at half its height in the cold, and 0.77 eV at 300 K. The two states' parabolas cross 1.9 eV up, which is the classical barrier to capture without light. Any error in HSE06's gap passes into these energies.", "At a charge of +3 and +2 at least one starting structure didn't settle, or rearranged the whole cell, and is left out. It didn't settle on every site, so a lower one may have been missed.", "These further numbers aren't settled. States at a charge of +3 and +2 aren't counted, since the whole cell rearranged. If they are counted, then by r²SCAN's own states, at +3, +2, +1, 0 and −1, (+3/+1) lies 2.65 eV above the valence-band top, and the uncounted state at a charge of +2 misses being stable by 0.27 eV.", "The remaining notes are on the crystal's structure and ground state.", "The crystal's relaxation began in space group P6_3 with 50 atoms in the primitive cell, and ended within 0.03 Å of the higher symmetry of space group P6_3/m."], "on_the_method": {"known_error": "This sort of defect wasn't checked systematically, but donors' levels deeper than 0.1 eV were 0.4 eV from measured ones on average, and anion vacancies' 0.6 eV; formation energies were 0.5 eV off for Schottky and Frenkel pairs, nearly all in halides, and a like calculation of neutral oxygen vacancies was 0.8 eV off."}}, "run_times": {"this_property": ["Our DFT code, r²SCAN single point (50 atoms, 3×3×3 k-mesh): 14 s on 4 vCPUs (Intel Xeon).", "Our DFT code, r²SCAN single point (50 atoms, 5×5×5 k-mesh): 11 s on 16 vCPUs (AMD EPYC).", "Our DFT code, HSE06 single point (50 atoms, 3×3×3 k-mesh): 34 s on 16 vCPUs (AMD EPYC).", "Our DFT code, r²SCAN single point with band energies (50 atoms, 4×4×4 k-mesh, bands at 4 k-points): 10 s on 16 vCPUs (AMD EPYC).", "Our DFT code, r²SCAN DFPT Γ-point phonons, permittivity and Born charges with their ground state (50 atoms, 3×3×3 k-mesh, further k-points of its own for the field's response): 84 s on 16 vCPUs (AMD EPYC).", "pydefect, finite-size charge corrections, 10 runs: 2 to 4 s each on 4 vCPUs (AMD EPYC), summing to 30 s.", "Its runs, timed or not, include those on the perfect crystal, and any on an element, but not those behind its hull of competing phases."]}}